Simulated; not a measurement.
{"formula": "Ga(SH)S", "space_group": "Pna2_1", "property": "relaxed structure and formation energy", "method": {"name": "r²SCAN", "program": "dft", "known_error": "On compounds other than oxides and halides in our tests, it missed measured formation enthalpies by 0.06 eV per atom and volumes by 1.6% on average. Its competing phases and elements may have used any of our builds. Put on one zero, their energies agreed within 0.13 meV per atom in nine of ten, but about one magnetic run in fifty ended in another state."}, "notes": ["A learned potential took the relaxation's first steps, and DFT finished it. No distortion of lower symmetry was looked for, except any that an order of spins or orbitals brings, so the crystal may be unstable against one.", "The hull is built from a list of measured and predicted phases of these elements, in the same method. Most of those were relaxed by a learned potential and then loosely by DFT, which in a few left the potential's cell as it was.", "The formation energy leaves out zero-point energy, which matters with so much hydrogen.", "A label such as S1 counts that element's sites, in the structure's order.", "Our list of phases has no other structure of this formula, so none was compared.", "The gap in r²SCAN is typically 20 to 30% too narrow, by our tests."], "values": {"formation_energy_eV_per_atom": -0.564, "energy_above_hull_meV_per_atom": 8, "cohesive_energy_eV_per_atom": 3.33, "band_gap_eV": 3.08, "gap_is_direct": true, "least_direct_gap_eV": 3.08, "density_g_per_cm3": 2.86, "volume_Å3_per_atom": 19.54, "magnetic_order": "none", "dimensions_of_bonding": 3, "is_polar": true, "nearest_neighbours_Å": {"H–S": 1.36, "Ga–S": 2.22}, "neighbours": {"Ga": "4 S at 2.22 to 2.38 Å [GaS₄ tetrahedron, angles 104 to 117°]", "H": "1 S at 1.36 Å, facing 1 S at 2.67 Å (S–H···S 134°)", "S1": "2 Ga at 2.22 and 2.23 Å (107° apart)", "S2": "1 H at 1.36 Å and 2 Ga at 2.35 and 2.38 Å (Ga–S–Ga 112°)"}, "shortest_distances_of_other_pairs_Å": {"Ga–Ga": 3.58}, "lowest_mixture_of_other_formulas": [{"formula": "Ga2S3", "space_group": "Cc", "share_of_atoms": 0.625, "formation_energy_eV_per_atom": -0.813, "structure_is_from": "the Materials Project"}, {"formula": "H2S", "space_group": "Pbcm", "share_of_atoms": 0.375, "formation_energy_eV_per_atom": -0.171, "structure_is_from": "the Materials Project"}], "energy_above_that_mixture_meV_per_atom": 8}, "structure": {"cell": {"a": 6.506, "b": 8.02, "c": 5.993}, "sites": [["Ga", "4a", 0.0589, 0.1124, 0], ["H", "4a", 0.1279, 0.6818, 0.165], ["S", "4a", 0.072, 0.1236, 0.3709], ["S", "4a", 0.0941, 0.6371, 0.3802]], "relaxed_in": "r²SCAN", "before_relaxation": {"source": "a calculated one from the Alexandria database", "space_group": "Pna2_1", "cell": {"a": 6.577, "b": 8.194, "c": 6.044}, "sites": [["Ga", "4a", 0.0541, 0.1119, 0], ["H", "4a", 0.1354, 0.6879, 0.1655], ["S", "4a", 0.0687, 0.1237, 0.3708], ["S", "4a", 0.0992, 0.6411, 0.3789]]}}, "notes_on_the_results": {"notes": ["Through its 4 S, Ga shares corners with 4 Ga (Ga–S–Ga 107 to 112°).", "The formation energy is relative to α-Ga, H₂ molecules and orthorhombic S₈.", "The relaxed crystal is itself among the listed phases, one from Alexandria.", "No moments survive from a start with parallel spins.", "The band gap is direct, at Γ."]}, "run_times": {"relaxation_and_ground_state": ["The learned potential PET-MAD, first guess at the structure, which DFT may not use (16 atoms): 14 s on 4 vCPUs (AMD EPYC).", "r²SCAN single point, 2 runs (16 atoms): 26 s (36 k-points, spin-polarised) and 35 s (144 k-points) on 4 vCPUs (Intel Xeon).", "r²SCAN relaxation (16 atoms, 36 k-points, 6 steps): 37 s on 4 vCPUs (Intel Xeon).", "r²SCAN single point with band energies (16 atoms, 36 k-points, bands at 55 k-points): 17 s on 16 vCPUs (Intel Xeon).", "r²SCAN single point with band energies (16 atoms, 36 k-points, bands at 4 k-points): 19 s on 4 vCPUs (Intel Xeon).", "Together these used 13 vCPU-minutes."]}}